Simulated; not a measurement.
{"material": "Hf0.5Zr0.5O2 with Se on 3.12% of the anion sites, stress-free", "series": ["Hf0.5Zr0.5O2 with n Se on anion sites, in a cell of 32 formula units, stress-free: the number n changes", "Fluorite oxides with 2 Se on anion sites, in a cell of 32 formula units, stress-free: the host changes"], "method": "Plane-wave PAW DFT in our DFT code, with static nuclei, in a neutral periodic cell of 32 formula units, Hf16Zr16O62Se2. Structures were searched with the learned potential PET-MAD, which also proposed the steps, and relaxed on r²SCAN+rVV10's forces at the k-point (¼, ¼, ¼). Values in r²SCAN, PBEsol and LDA are each relaxed again in that functional, on its own lattice, and HSE06's are single points on the r²SCAN+rVV10 structures. Energies, gaps and charges are taken on four k-points that include Γ, after a search for lower electronic states, which also tries spin in the main method, and in the others if the gap is narrow. A gap is between the last filled and the first empty level there, a defect's included. The smooth cutoff is centred at 570 eV, or 510 eV in HSE06. The cell's edges are free and its angles held, but for the monoclinic phase's own. The polar phase's long axis is a, its polar and spacer layers alternate along b, and its polar axis is c. Space groups are those of the pure oxides. Each phase was tested for a plateau by relaxing its atoms further, towards 0.001 eV/Å, and then its cell if they moved, and any fall of over 0.5 meV per formula unit was kept. The cations are in one fixed quasi-random arrangement. Coordinations are Hoppe's effective ones, with their weighted bond lengths. PET-MAD tried each compensating vacancy or guest anion on each site in turn, separately in each stress-free phase. The search for the tetragonal phase leans against forms in which Hf and Zr lose their eighth bond, and of two searches for a sevenfold phase, one that keeps it whole is preferred to one that half collapses. Two cells' levels are lined up by the mean electrostatic potential at their O atoms. There is no vibrational, surface or interface energy.", "known_errors": ["The checks against measurements give mean differences, for r²SCAN+rVV10 unless another method is named. Our marks were set beforehand. A value's is in brackets, and changes between compositions or stresses have to be within 50% of their size, with 80% going the right way.", "The polar phase's lattice constants, against measured ones of HfO2 with Ce, Y or Zr and of ZrO2: 0.6% off on 16 values (mark 1%). This met our marks.", "The HSE06 gap, against a film of Hf0.5Zr0.5O2: 6% too high on 1 value (mark 10%). This met our marks.", "The tetragonal phase's energy over the monoclinic's at 0 K, against the heats of that change in hot HfO2 and ZrO2: 28% too high on 2 values (mark 30%); the change is 98% off. This missed our marks.", "Whether the dopants with which one lab found a high remanent polarisation (Y, La, Sr, Ba, Nd, Sm and Er) favour polar over monoclinic HfO2, at 6.25%, more than those with a low one (Al, Ga, In, Mg, Co and Ni): 42 of 42 pairs go the right way. This met our marks. The order within either group wasn't tested.", "Which way HfO2's phases move with more Y, Sr, Ba, Mg or Ce, against experiment: 5 of 6 go the right way. This met our marks. The wrong one is Mg's.", "Other dopants weren't checked, nor the effects of vacancies or strain.", "VASP's r²SCAN+rVV10 differs by 6% on 23 energies (of 36 meV per formula unit on average).", "In undoped crystals, on 33 energies (of 47 meV per formula unit on average), the differences from the RPA are 6% for r²SCAN+rVV10, 33% for r²SCAN, 13% for PBEsol, 35% for LDA and 50% for HSE06.", "A doped cell's stress-free phases are searched twice, the second time harder. So a lower form may remain.", "Another quasi-random arrangement of the dopants changed 84 energies between phases by 24% on average, and 28 meV per formula unit at most."], "doubts": ["Some of these results are doubtful; see the notes after them."], "energy_over_the_polar_phase_meV_per_formula_unit": {"monoclinic (P2₁/c)": {"r²SCAN+rVV10": -53.0, "r²SCAN": -65.8, "PBEsol": -67.1, "LDA": -58.3, "HSE06": -75.6, "methods_agree_on_the_sign": "yes"}, "antipolar orthorhombic (Pbca)": {"r²SCAN+rVV10": -19.1, "r²SCAN": -16.7, "PBEsol": -17.3, "LDA": -18.8, "HSE06": -15.9, "methods_agree_on_the_sign": "yes"}, "tetragonal (P4₂/nmc)": {"r²SCAN+rVV10": 29.9, "r²SCAN": 22.6, "PBEsol": 26.7, "LDA": 28.0, "HSE06": 20.3, "methods_agree_on_the_sign": "yes"}, "non-polar orthorhombic (Pbcn)": {"r²SCAN+rVV10": 38.9, "r²SCAN": -3.2, "PBEsol": 39.6, "HSE06": -29.9, "methods_agree_on_the_sign": "no among these, but there is no value in LDA"}}, "lowest_of_these": {"r²SCAN+rVV10": "monoclinic", "r²SCAN": "monoclinic", "PBEsol": "monoclinic", "LDA": "monoclinic", "HSE06": "monoclinic"}, "changes": {"from": "Hf0.5Zr0.5O2, stress-free", "the monoclinic (P2₁/c) phase's energy over the polar phase's, in meV per formula unit": {"r²SCAN+rVV10": -14.1, "r²SCAN": -10.1, "PBEsol": -10.7, "LDA": -14.1, "HSE06": -10.0, "methods_agree_on_the_sign": "yes"}, "the antipolar orthorhombic (Pbca) phase's energy over the polar phase's, in meV per formula unit": {"r²SCAN+rVV10": -2.3, "r²SCAN": -3.7, "PBEsol": -3.3, "LDA": -2.9, "HSE06": -5.4, "methods_agree_on_the_sign": "yes"}, "the tetragonal (P4₂/nmc) phase's energy over the polar phase's, in meV per formula unit": {"r²SCAN+rVV10": -24.0, "r²SCAN": -33.8, "PBEsol": -23.8, "LDA": -11.2, "HSE06": -33.9, "methods_agree_on_the_sign": "yes"}, "the non-polar orthorhombic (Pbcn) phase's energy over the polar phase's, in meV per formula unit": {"r²SCAN+rVV10": -49.4, "r²SCAN": -49.7, "PBEsol": -45.9, "HSE06": -49.4, "methods_agree_on_the_sign": "yes among these, but there is no value in LDA"}, "the polar phase's gap, in eV": {"r²SCAN+rVV10": -2.03, "r²SCAN": -2.03, "PBEsol": -1.92, "LDA": -2.01, "HSE06": -2.4, "methods_agree_on_the_sign": "yes"}, "the polar phase's last filled and first empty levels, in eV": {"HSE06": [2.21, -0.19]}}, "phases": {"polar orthorhombic (Pca2₁)": {"search": "PET-MAD relaxed 171 starts, of which 171 kept this phase, and r²SCAN+rVV10 refined 18.", "r²SCAN+rVV10": {"a_b_c_A": [5.289, 5.087, 5.087], "volume_per_cation_site_A3": 34.21, "by_element": {"Hf": {"coordination": 6.6, "bond_A": 2.136, "bader_charge_e": 2.71}, "Zr": {"coordination": 6.5, "bond_A": 2.156, "bader_charge_e": 2.66}, "O": {"coordination": 3.4, "bond_A": 2.142, "bader_charge_e": -1.35}, "Se": {"coordination": 3.9, "bond_A": 2.607, "bader_charge_e": -1.03}}, "mean_anion_shifts_from_fluorite_A": {"tetragonal_along_a": 0.369, "polar_along_c": 0.343, "antipolar_along_c": 0.346}, "rms_shift_from_the_pure_phase_A": 0.18}, "r²SCAN": {"a_b_c_A": [5.303, 5.1, 5.104]}, "PBEsol": {"a_b_c_A": [5.278, 5.082, 5.079]}, "LDA": {"a_b_c_A": [5.235, 5.043, 5.032]}, "gap_eV": {"r²SCAN+rVV10": 2.55, "r²SCAN": 2.55, "PBEsol": 2.11, "LDA": 2.04, "HSE06": 3.32}, "lowest_sites_found": [{"what": "Se", "bonded_sites": ["Hf", "Zr", "Zr"]}, {"what": "Se", "bonded_sites": ["Hf", "Zr", "Zr"]}]}, "monoclinic (P2₁/c)": {"search": "PET-MAD relaxed 171 starts, of which 171 kept this phase, and r²SCAN+rVV10 refined 18.", "r²SCAN+rVV10": {"a_b_c_A": [5.242, 5.143, 5.267], "angles_deg": [90.0, 90.0, 98.9], "volume_per_cation_site_A3": 35.07, "by_element": {"Hf": {"coordination": 6.7, "bond_A": 2.137, "bader_charge_e": 2.71}, "Zr": {"coordination": 6.5, "bond_A": 2.152, "bader_charge_e": 2.65}, "O": {"coordination": 3.4, "bond_A": 2.142, "bader_charge_e": -1.35}, "Se": {"coordination": 4.1, "bond_A": 2.638, "bader_charge_e": -1.03}}}, "r²SCAN": {"a_b_c_A": [5.274, 5.166, 5.269], "angles_deg": [90.0, 90.0, 99.1]}, "PBEsol": {"a_b_c_A": [5.25, 5.144, 5.253], "angles_deg": [90.0, 90.0, 99.3]}, "LDA": {"a_b_c_A": [5.197, 5.1, 5.215], "angles_deg": [90.0, 90.0, 99.2]}, "gap_eV": {"r²SCAN+rVV10": 2.53, "r²SCAN": 2.52, "PBEsol": 2.05, "LDA": 2.0, "HSE06": 3.28}, "last_filled_and_first_empty_levels'_shifts_from_the_polar_phase_eV": {"HSE06": [-0.02, -0.06]}, "lowest_sites_found": [{"what": "Se", "bonded_sites": ["Zr", "Zr", "Zr"]}, {"what": "Se", "bonded_sites": ["Hf", "Zr", "Zr"]}]}, "antipolar orthorhombic (Pbca)": {"search": "PET-MAD relaxed 171 starts, of which 171 kept this phase, and r²SCAN+rVV10 refined 18.", "r²SCAN+rVV10": {"a_b_c_A": [5.282, 5.063, 5.094], "volume_per_cation_site_A3": 34.06, "by_element": {"Hf": {"coordination": 6.6, "bond_A": 2.141, "bader_charge_e": 2.71}, "Zr": {"coordination": 6.6, "bond_A": 2.156, "bader_charge_e": 2.67}, "O": {"coordination": 3.4, "bond_A": 2.145, "bader_charge_e": -1.35}, "Se": {"coordination": 3.9, "bond_A": 2.594, "bader_charge_e": -1.03}}}, "r²SCAN": {"a_b_c_A": [5.292, 5.077, 5.111]}, "PBEsol": {"a_b_c_A": [5.274, 5.056, 5.086]}, "LDA": {"a_b_c_A": [5.234, 5.017, 5.041]}, "gap_eV": {"r²SCAN+rVV10": 2.46, "r²SCAN": 2.47, "PBEsol": 2.01, "LDA": 1.94, "HSE06": 3.21}, "last_filled_and_first_empty_levels'_shifts_from_the_polar_phase_eV": {"HSE06": [0.0, -0.1]}, "lowest_sites_found": [{"what": "Se", "bonded_sites": ["Hf", "Hf", "Zr"]}, {"what": "Se", "bonded_sites": ["Hf", "Zr", "Zr"]}]}, "tetragonal (P4₂/nmc)": {"search": "PET-MAD relaxed 355 starts, of which 179 kept this phase, and r²SCAN+rVV10 refined 18.", "r²SCAN+rVV10": {"a_b_c_A": [5.276, 5.142, 5.119], "volume_per_cation_site_A3": 34.72, "by_element": {"Hf": {"coordination": 6.2, "bond_A": 2.12, "bader_charge_e": 2.7}, "Zr": {"coordination": 6.3, "bond_A": 2.153, "bader_charge_e": 2.67}, "O": {"coordination": 3.2, "bond_A": 2.136, "bader_charge_e": -1.35}, "Se": {"coordination": 3.9, "bond_A": 2.641, "bader_charge_e": -1.05}}, "rms_shift_from_the_pure_phase_A": 0.35, "share_of_Hf_and_Zr_with_eight_bonds_of_those_that_vacancies_allow": 0.41}, "r²SCAN": {"a_b_c_A": [5.311, 5.154, 5.132]}, "PBEsol": {"a_b_c_A": [5.263, 5.136, 5.113]}, "LDA": {"a_b_c_A": [5.201, 5.097, 5.074]}, "gap_eV": {"r²SCAN+rVV10": 2.95, "r²SCAN": 2.98, "PBEsol": 2.46, "LDA": 2.38, "HSE06": 3.75}, "last_filled_and_first_empty_levels'_shifts_from_the_polar_phase_eV": {"HSE06": [-0.43, 0.01]}, "lowest_sites_found": [{"what": "Se", "bonded_sites": ["Hf", "Hf", "Hf", "Zr"]}, {"what": "Se", "bonded_sites": ["Hf", "Zr", "Zr", "Zr"]}]}, "non-polar orthorhombic (Pbcn)": {"search": "PET-MAD relaxed 171 starts, of which 171 kept this phase, and r²SCAN+rVV10 refined 18.", "r²SCAN+rVV10": {"a_b_c_A": [5.709, 5.007, 5.232], "volume_per_cation_site_A3": 37.39, "by_element": {"Hf": {"coordination": 5.6, "bond_A": 2.084, "bader_charge_e": 2.72}, "Zr": {"coordination": 5.6, "bond_A": 2.102, "bader_charge_e": 2.67}, "O": {"coordination": 2.9, "bond_A": 2.093, "bader_charge_e": -1.36}, "Se": {"coordination": 3.8, "bond_A": 2.617, "bader_charge_e": -1.06}}}, "r²SCAN": {"a_b_c_A": [5.754, 5.003, 5.255]}, "PBEsol": {"a_b_c_A": [5.711, 5.0, 5.225]}, "gap_eV": {"r²SCAN+rVV10": 2.96, "r²SCAN": 2.93, "PBEsol": 2.46, "HSE06": 3.73}, "last_filled_and_first_empty_levels'_shifts_from_the_polar_phase_eV": {"HSE06": [-0.21, 0.2]}, "lowest_sites_found": [{"what": "Se", "bonded_sites": ["Hf", "Hf", "Zr"]}, {"what": "Se", "bonded_sites": ["Hf", "Zr", "Zr"]}]}}, "r²SCAN+rVV10_structure_of_the_polar_phase": {"cell_A": [[10.578, 0.0, 0.0], [0.0, 10.173, 0.0], [0.0, 0.0, 10.173]], "fractional_positions": {"Hf": "0.0174 0.0068 0.0038; 0.0151 0.0059 0.5017; 0.9914 0.2432 0.7544; 0.0141 0.5103 0.4990; 0.9842 0.7403 0.2517; 0.2623 0.2397 0.4976; 0.2650 0.7410 0.5020; 0.4818 0.2412 0.2451; 0.4768 0.2449 0.7488; 0.5171 0.5056 0.0066; 0.5148 0.5041 0.4981; 0.4804 0.7415 0.2512; 0.7388 0.0731 0.7491; 0.7677 0.2476 0.0088; 0.7677 0.2455 0.4900; 0.7704 0.7453 0.0020", "Zr": "0.9848 0.2384 0.2520; 0.0148 0.5068 0.0041; 0.0039 0.7321 0.7557; 0.2323 0.0058 0.2506; 0.2372 0.0048 0.7486; 0.2643 0.2398 0.0006; 0.2344 0.5071 0.2542; 0.2310 0.5005 0.7499; 0.2658 0.7404 0.0073; 0.5172 0.0049 0.0015; 0.5122 0.0168 0.4811; 0.4756 0.7047 0.7558; 0.7310 0.0051 0.2410; 0.7327 0.5117 0.2467; 0.7371 0.5077 0.7528; 0.7606 0.7373 0.4882", "O": "0.1321 0.1415 0.1262; 0.1156 0.1424 0.3777; 0.1322 0.1438 0.6264; 0.1161 0.1386 0.8750; 0.0658 0.4078 0.1848; 0.1816 0.4113 0.4344; 0.0614 0.4103 0.6810; 0.1793 0.4032 0.9277; 0.1315 0.6418 0.1311; 0.1157 0.6464 0.3788; 0.1323 0.6374 0.6245; 0.1239 0.6381 0.8819; 0.0633 0.9115 0.1880; 0.1832 0.9115 0.4383; 0.0642 0.9099 0.6832; 0.1873 0.9100 0.9347; 0.3814 0.1033 0.1227; 0.3648 0.1096 0.3683; 0.3755 0.1128 0.6130; 0.3618 0.1137 0.8736; 0.3154 0.3387 0.1816; 0.4313 0.3384 0.4297; 0.3115 0.3356 0.6808; 0.4330 0.3418 0.9323; 0.3826 0.6016 0.1295; 0.3672 0.6071 0.3779; 0.3754 0.5915 0.6222; 0.3648 0.5948 0.8803; 0.3084 0.8325 0.1939; 0.4305 0.8395 0.4379; 0.3026 0.8199 0.6899; 0.4367 0.8242 0.9620; 0.6278 0.1512 0.1238; 0.6198 0.1508 0.3675; 0.6256 0.1669 0.6123; 0.6230 0.1694 0.8777; 0.5646 0.4123 0.1851; 0.6836 0.4140 0.4341; 0.5600 0.4153 0.6894; 0.6892 0.4175 0.9450; 0.6314 0.6499 0.1259; 0.6134 0.6430 0.3727; 0.6255 0.6380 0.6207; 0.6164 0.6387 0.8792; 0.5522 0.9205 0.2056; 0.6809 0.9124 0.4362; 0.6934 0.9276 0.9936; 0.8834 0.1056 0.1261; 0.8652 0.1027 0.3744; 0.8875 0.1162 0.6214; 0.8731 0.1114 0.8816; 0.8151 0.3388 0.1882; 0.9335 0.3402 0.4335; 0.8101 0.3302 0.6932; 0.9362 0.3379 0.9363; 0.8811 0.6059 0.1257; 0.8686 0.6017 0.3729; 0.8825 0.6025 0.6236; 0.8749 0.5987 0.8767; 0.8136 0.8294 0.1987; 0.9331 0.8368 0.4372; 0.9461 0.8304 0.9558", "Se": "0.5326 0.9413 0.7302; 0.7895 0.8355 0.7264"}}, "notes_on_the_results": {"doubts": ["The cell that is listed as tetragonal is so only on average. It has distorted with the cell's own period, and only 41% of the Hf and Zr that could have eight bonds keep them. An undistorted tetragonal phase would lie higher.", "In LDA, the Pbcn phase relaxed to a structure nearer to the tetragonal phase. It ended 0.38 Å rms from the pure tetragonal phase, with 6 atoms over 0.7 Å from its sites, and 30% of the way to the polar phase."]}, "run_times": ["one phase's search with PET-MAD, and its r²SCAN+rVV10 relaxations in our DFT code, 10 runs (96 atoms): 819 to 6,263 s each on 8 vCPUs (AMD EPYC, AMD EPYC 9755, Intel Xeon).", "tighter r²SCAN+rVV10 relaxations of the phases in our DFT code, 5 runs (96 atoms): 63 to 80 s each on 8 vCPUs (AMD EPYC 9755).", "r²SCAN+rVV10 single points in our DFT code, with a search for lower electronic states and Bader charges (96 atoms): 2,780 s on 8 vCPUs (AMD EPYC 9755).", "the phases, bands and saddle relaxed again in r²SCAN, in our DFT code, with steps from PET-MAD (96 atoms): 3,317 s on 8 vCPUs (AMD EPYC 9755).", "tighter r²SCAN relaxations of the phases in our DFT code (96 atoms): 393 s on 8 vCPUs (AMD EPYC 9755).", "r²SCAN single points in our DFT code, with a search for lower electronic states (96 atoms): 959 s on 8 vCPUs (AMD EPYC 9755).", "the phases, bands and saddle relaxed again in PBEsol, in our DFT code, with steps from PET-MAD (96 atoms): 2,649 s on 8 vCPUs (AMD EPYC 9755).", "tighter PBEsol relaxations of the phases in our DFT code (96 atoms): 269 s on 8 vCPUs (AMD EPYC 9755).", "PBEsol single points in our DFT code, with a search for lower electronic states (96 atoms): 229 s on 8 vCPUs (AMD EPYC 9755).", "the phases, bands and saddle relaxed again in LDA, in our DFT code, with steps from PET-MAD (96 atoms): 5,623 s on 8 vCPUs (AMD EPYC 9755).", "tighter LDA relaxations of the phases in our DFT code (96 atoms): 186 s on 8 vCPUs (AMD EPYC 9755).", "LDA single points in our DFT code, with a search for lower electronic states (96 atoms): 173 s on 8 vCPUs (AMD EPYC 9755).", "HSE06 single points in our DFT code, with a search for lower electronic states, 3 runs (96 atoms): 15 to 162 s each on one H100.", "r²SCAN+rVV10 single points in our DFT code, with a search for lower electronic states (96 atoms): 213 s on 8 vCPUs (AMD EPYC 9755)."]}